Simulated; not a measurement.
{"formula": "Zn3WN4", "space_group": "Pmn2_1", "property": "Bader charges", "method": {"name": "r²SCAN, with Bader's analysis of the density", "program": "our DFT code", "known_error": "In our tests on over 100 crystals, our DFT code's and VASP's mean charges of an element differed by 0.01 e in the median, and by about 0.3 e at most, in perchlorates, where our DFT code's match a calculation with all the electrons."}, "notes": ["A Bader charge is not an oxidation state: in a salt it's usually smaller, and in an alloy it also counts how the atoms share the space.", "Our own script averages the atoms' charges, and gives any maximum of the density on a bond between two like atoms of a non-metal or metalloid to those atoms.", "The values leave out spin–orbit coupling.", "The remaining notes are on the crystal's structure and ground state.", "The gap in r²SCAN is typically 20 to 30% too narrow, by our tests."], "structure": {"cell": {"a": 6.514, "b": 5.635, "c": 5.308}, "sites": [["Zn", "2a", 0, 0.1676, 0], ["Zn", "4b", 0.2486, 0.3324, 0.4992], ["W", "2a", 0, 0.83, 0.4999], ["N", "2a", 0, 0.1433, 0.6162], ["N", "2a", 0, 0.8292, 0.1496], ["N", "4b", 0.2366, 0.6735, 0.6158]], "relaxed_in": "r²SCAN", "starting_structure": "a calculated one from the Materials Project"}, "values": {"mean_charges_e": {"Zn": 1.16, "W": 2.49, "N": -1.49}, "mean_basin_volumes_Å3": {"Zn": 10.6, "W": 11.6, "N": 13.5}}, "ground_state": {"method": "r²SCAN", "program": "our DFT code", "energy_above_hull_meV_per_atom": 0, "magnetic_order": "none"}, "run_times": {"this_property": ["Our DFT code, r²SCAN single point with Bader charges (16 atoms, 200 k-points): 42 s on 4 vCPUs (AMD EPYC)."]}}